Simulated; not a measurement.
{"formula": "ScCo2Si4", "space_group": "Pnma", "property": "plasma frequency and Fermi velocity", "method": {"name": "r²SCAN", "program": "The DFT code and BoltzTraP2 26.3.1", "known_error": "In our tests on 28 metals, its plasma frequencies missed the measured ones by 13% in the median and were mostly too high, most of all in the magnets Fe and FeSn, at 1.7 and 2.6 times the measured."}, "notes": ["BoltzTraP2 interpolated the bands from 1860 irreducible k-points. The sums over the Fermi surface are at 300 K, without spin–orbit coupling. The plasma frequency is Drude's, unscreened. All electrons are taken to have one mean free path λ, which isn't calculated. Correlations that make electrons heavier are left out.", "The remaining notes are on the crystal's structure and ground state.", "r²SCAN puts the magnetic metals Cr, Fe and Co too low in energy beside many of their compounds, so one that has been made can seem unstable, most of all where that element is among its competing phases."], "structure": {"cell": {"a": 15.551, "b": 3.8, "c": 6.135}, "sites": [["Sc", "4c", 0.1416, 0.25, 0.0026], ["Co", "4c", 0.2131, 0.25, 0.4734], ["Co", "4c", 0.4657, 0.25, 0.2492], ["Si", "4c", 0.065, 0.25, 0.5316], ["Si", "4c", 0.3001, 0.25, 0.7734], ["Si", "4c", 0.3184, 0.25, 0.1807], ["Si", "4c", 0.4705, 0.25, 0.6276]], "relaxed_in": "r²SCAN", "starting_structure": "a calculated one from the Alexandria database"}, "values": {"plasma_frequency_eV": 3.24, "rms_fermi_velocity_1e5_m_per_s": 4.7, "resistivity_times_mean_free_path_1e-16_ohm_m2": 23.0, "lowest_plasma_frequency_eV": 1.73, "highest_plasma_frequency_eV": 4.86, "resistivity_times_mean_free_path_along_best_axis_1e-16_ohm_m2": 10.7, "resistivity_times_mean_free_path_along_worst_axis_1e-16_ohm_m2": 68.7}, "ground_state": {"method": "r²SCAN", "program": "dft", "energy_above_hull_meV_per_atom": 27, "magnetic_order": "none"}, "notes_on_the_results": {"notes": ["The plasma frequency is 4.86 eV along b, 2.23 along c and 1.73 along a, with a root mean square of 3.24. On their own k-mesh, these sums have 0.24 states per eV and atom at the Fermi level.", "The resistivity times λ is 10.7 × 10⁻¹⁶ Ω m² along b, 44.2 along c and 68.7 along a, with a harmonic mean of 23.0."]}, "run_times": {"this_property": ["r²SCAN single point with band energies, 11 runs (28 atoms, 120 k-points): from 18 s (bands at 53 k-points) to 87 s (bands at 320 k-points) on 16 vCPUs (AMD EPYC), summing to 11 min.", "BoltzTraP2, band interpolation and Boltzmann transport, 5 runs (28 atoms, 10 bands): from 4 s (53 irreducible k-points) to 22 s (1,860 irreducible k-points) on 4 vCPUs, summing to 38 s.", "Together these used 2.9 vCPU-hours."]}}